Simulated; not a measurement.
{"formula": "CaLaAl3O7", "space_group": "Cmm2", "property": "surface energy and band edges", "of": {"face": "(0 0 1)", "terminations": ["2 Ca, with 2 O at 0.96 Å beneath it as cut", "2 La, with 2 O at 1.01 Å beneath it as cut"]}, "method": {"name": "r²SCAN on a slab", "program": "dft"}, "notes": ["The cut breaks 13.2 Ca–O (2.42 to 2.96 Å) and 13.2 La–O (2.43 to 2.84 Å) bonds per nm², for the two new faces together.", "The slab's two sides differ, so its energy and stress are their means, and any pair of numbers is in the order of the terminations.", "The slab is bare and stoichiometric. A learned potential (PET-OMat) chose its cut.", "The remaining notes are on the crystal's structure and ground state.", "The gap in r²SCAN is typically 20 to 30% too narrow, by our tests."], "caution": "Some of these results are doubtful; see the notes after them.", "values": {"mean_surface_energy_J_per_m2": null, "ionisation_energy_eV": null, "electron_affinity_eV": null}, "structure": {"cell": {"a": 10.894, "b": 11.169, "c": 5.151}, "sites": [["Ca", "4d", 0.1588, 0, 0], ["La", "4e", 0, 0.3353, 0.0237], ["Al", "4c", 0.25, 0.25, 0.5251], ["Al", "4d", 0.3523, 0, 0.5559], ["Al", "4e", 0, 0.1396, 0.4767], ["O", "2a", 0, 0, 0.3288], ["O", "2b", 0, 0.5, 0.6917], ["O", "4d", 0.3586, 0, 0.2191], ["O", "4e", 0, 0.1406, 0.813], ["O", "8f", 0.1238, 0.2151, 0.3284], ["O", "8f", 0.2126, 0.3755, 0.7154]], "relaxed_in": "r²SCAN", "starting_structure": "a calculated one from the Alexandria database", "slab": {"atoms": 72, "thickness_A": 15.5, "surface_cell": {"a": 7.8, "b": 7.8, "gamma": 91.4}}}, "ground_state": {"method": "r²SCAN", "program": "dft", "energy_above_hull_meV_per_atom": 13, "magnetic_order": "none"}, "notes_on_the_results": {"notes": ["Those differ slightly, which adds to the error of any difference between the runs, and can by itself fail a check.", "As cut, the slab has an electric field inside, from a polar cut or from charge that passes between its sides, and it wasn't relaxed. Another termination of this face needn't have one. Such a field tilts a slab's levels, and makes its energy depend on its thickness. So its figures are unreliable, and none is given as a value."], "on_the_method": {"known_error": "None applies, since it gives no value."}}, "run_times": {"this_property": ["The learned potential PET-OMat, first guess at the structure, which DFT may not use (24 atoms): 12 s on 4 vCPUs (AMD EPYC).", "The learned potential PET-OMat, screening and relaxations of candidate slabs, 6 runs (at most 128 atoms): from 1.8 min (1 face) to 14 min (14 faces) on 16 vCPUs, summing to 34 min.", "r²SCAN single point, 24 runs: from 11 s (48 atoms, 32 k-points) to 6.5 min (144 atoms, 44 k-points, cell with vacuum) on 16 vCPUs, summing to 32 min.", "r²SCAN single point, 6 runs: from 16 s (24 atoms, 45 k-points) to 50 s (48 atoms, 20 k-points) on 4 vCPUs (Intel Xeon), summing to 3.0 min.", "r²SCAN relaxation in a fixed cell, 6 runs (cell with vacuum): from 19 s (48 atoms, 8 k-points, 6 steps) to 2.9 min (144 atoms, 4 k-points, 7 steps) on 16 vCPUs, summing to 6.5 min.", "r²SCAN single point with band energies, 3 runs (cell with vacuum): from 37 s (72 atoms, 8 k-points, bands at 18 k-points) to 4.2 min (144 atoms, 4 k-points, bands at 12 k-points) on 16 vCPUs, summing to 6.2 min.", "r²SCAN single point with band energies, 2 runs (24 atoms, bands at 1 k-point): 13 s (16 k-points) and 22 s (36 k-points) on 4 vCPUs (Intel Xeon).", "HSE06 single point with band energies (24 atoms, 16 k-points, bands at 1 k-point): 24 s on 16 vCPUs (AMD EPYC).", "HSE06 single point (96 atoms, 4 k-points, cell with vacuum): 2.8 min on 16 vCPUs (AMD EPYC).", "r²SCAN single point, 2 runs (72 atoms, cell with vacuum): 73 s (9 k-points) and 8.3 min (49 k-points) on 16 vCPUs.", "Together these used 25 vCPU-hours.", "These runs were for 8 cuts of its faces together."]}}